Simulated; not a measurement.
{"step": "SiBrCl* → SiCl* + Br*", "face": "TaSi₂(10-12)", "about": "Part of a network of reactions for the thermal atomic layer deposition of TaSi2 on itself. The slab was cut from the crystal at rev-vdW-DF2's lattice (a = 4.800, c = 6.586 Å), and is 7.6 Å thick, with its lowest 52% of atoms held and Si outermost. In rev-vdW-DF2 it had the lowest surface energy of 24 endings of 6 low-index faces that aren't polar, each in its smallest cell, at chemical potentials midway between those of the film's equilibria with its two neighbouring solids. In rev-vdW-DF2's tests of this slab with Cl, CO and an adatom, a finer k-mesh than the energies' moved an energy of adsorption by up to 0.009 eV (0.6%), a wider cell (where the site was the same) by 0.01 eV (0.7%), and more held layers by 0.06 eV (3.8%), where the percentages are of those energies' mean size.", "method": "Plane-wave PAW DFT in our DFT code. rev-vdW-DF2 made the structures and vibrations, from starts that learned potentials proposed, and r²SCAN+rVV10, optB88-vdW and RPBE are single points on those structures. optB88-vdW is close kin to rev-vdW-DF2, so their agreement shows little, and RPBE has no dispersion, so it binds large fragments too weakly. A star marks what is adsorbed. Each fragment is alone in its cell on a clean face, where a film that grows is crowded and rough. Energies are electronic, with no zero-point energy unless they say so. The slab is Ta27Si60, with its lowest 45 atoms held, in a cell of 1.53 nm² by 25 Å, with a dipole correction. Its k-mesh is 2×2 shifted for structures and 3×3 shifted for energies, which are extrapolated from a Gaussian smearing of 0.2 eV. Each energy had a search for lower electronic states. rev-vdW-DF2's also tested for a magnet, and the other methods have spin only where it found one. Wavenumbers are with the slab held still, so by the reduced mass the stretch of a bond to one of its atoms is too low, by up to about half where that atom is much the lighter. Reactants and products are each at their lowest found, and apart, from runs that aren't among those timed here. Atoms count as bonded within 1.22 times the sum of their covalent radii plus 0.1 Å, and hollows of different stacking aren't told apart.", "search": "The learned potential PET-MAD began 18 scans and 40 guesses with the bonds half made, and refined the lowest, which it also tried at 24 other places. Another learned potential climbed from 32 copies of the lowest tops. DFT tried 3 of the lowest paths, and a lower one may exist. Moves between sites and conformers are taken to be faster than the step. One calculator jumped between all these structures, which is the likely cause of any warning on its trajectory's energy.", "known_errors": ["Against 15 barriers of small molecules on Ru, Rh, Ir and NiAl, derived from measurements (three are those of functionals that match molecular beams, one of them RPBE), the mean absolute error was 0.41 eV (46% of the mean size) in rev-vdW-DF2, 0.50 (55%) in r²SCAN+rVV10, 0.35 (39%) in optB88-vdW and 0.16 (18%) in RPBE. On average rev-vdW-DF2 put the 7 from the gas 0.56 eV (77%) too low, the 5 splittings on the surface 0.29 eV (31%) too low and the 3 recombinations 0.28 eV (22%) too high. In rev-vdW-DF2, 29 differences between them of over 0.2 eV (0.87 on average) were 58% off, and 86% had the right sign. So rev-vdW-DF2 missed our pass mark (0.2 eV and 25%, with differences under 50% off and 85% right in sign). RPBE met it. Trends between faces are barely tested. No measured case had a halogen, a precursor or a large ligand, or was on Mo or a silicide.", "A random 162 steps were searched again on PET-MAD alone, about three times as hard and from another seed. In rev-vdW-DF2 its top was over 0.1 eV lower (about 14% of a typical barrier) in 24, and that much higher in 11. Only 10 of the lower ones were converged saddles that lead to the products, and those were at most 0.5 eV lower.", "As a test of the program alone, VASP made r²SCAN+rVV10 single points on the same structures for 1099 steps of smaller fragments without spin. Its barriers differed from our DFT code's by a mean 0.004 eV (0.6% of their mean size), and by at most 0.03."], "outcome": "The top is a saddle that was converged on DFT's forces, with a negative curvature along its mode. DFT relaxations from its two sides gave the structures before and after it. Those could stop at 0.05 eV/Å, so either may be a shelf and no true minimum.", "top_above_the_reactants_eV": {"rev-vdW-DF2": 0.11, "r²SCAN+rVV10": 0.17, "optB88-vdW": 0.17, "RPBE": 0.32, "range": "0.21 eV, 109% of their mean size (0.06 eV without RPBE)"}, "reaction_energy_eV": {"rev-vdW-DF2": -0.84, "r²SCAN+rVV10": -0.91, "optB88-vdW": -0.71, "RPBE": -0.63, "range": "0.28 eV, 36% of their mean size (0.20 eV without RPBE)", "signs": "agree"}, "rates": {"about": "By transition-state theory, at kT/h over the highest in free energy of the top and the two sides, with no tunnelling, diffusion or count of equivalent paths. Where two fragments meet, a constant is per site, and is to be multiplied by both coverages. The adsorbate's atoms vibrate harmonically on a rigid slab, with imaginary modes and those under 50 cm⁻¹ raised to that, which understates the entropy of what is loosely bound.", "°C": [200, 300, 400], "forward": {"rev-vdW-DF2_zero_point_change_to_the_top_eV": -0.02, "rev-vdW-DF2_prefactor_over_the_top_at_300_°C_per_s": "2.7e+12", "log10_rate_constant_per_s": {"rev-vdW-DF2": [11.4, 11.6, 11.8], "r²SCAN+rVV10": [10.8, 11.1, 11.3], "optB88-vdW": [10.7, 11.1, 11.3], "RPBE": [9.2, 9.8, 10.2], "range": [2.2, 1.8, 1.6], "range_without_RPBE": [0.7, 0.5, 0.5]}}, "backward": {"rev-vdW-DF2_zero_point_change_to_the_top_eV": -0.01, "rev-vdW-DF2_prefactor_over_the_top_at_300_°C_per_s": "5.4e+12", "log10_rate_constant_per_s": {"rev-vdW-DF2": [2.8, 4.5, 5.8], "r²SCAN+rVV10": [1.3, 3.3, 4.7], "optB88-vdW": [3.5, 5.1, 6.3], "RPBE": [2.7, 4.5, 5.7], "range": [2.2, 1.8, 1.6], "range_without_RPBE": [2.2, 1.8, 1.6]}}}, "in_rev-vdW-DF2": {"apart": {"SiBrCl*": "Si to 1 Si and 1 Ta", "Br*": "Br to 1 Si and 1 Ta", "SiCl*": "Si to 2 Si and 2 Ta"}, "along_the_path": {"before": {"eV_against_the_top_on_the_structures_mesh": -0.04, "parting_Si2–Br3_Å": 2.41, "bonded": "Si to 1 Si and 1 Ta; Br to 1 Ta"}, "top": {"eV_against_the_top_on_the_structures_mesh": 0.0, "parting_Si2–Br3_Å": 2.6, "bonded": "Si to 1 Si and 1 Ta; Br to 1 Si and 1 Ta"}, "after": {"eV_against_the_top_on_the_structures_mesh": -0.89, "parting_Si2–Br3_Å": 4.54, "bonded": "Si to 1 Si and 2 Ta; Br to 1 Si and 1 Ta"}}, "at_the_top": {"bonds_to_the_slab_Å": {"Si2–Si(s)": [2.36], "Si2–Ta(s)": [2.52], "Br3–Si(s)": [2.81], "Br3–Ta(s)": [2.85]}, "own_bonds_Å": {"Cl1–Si2": 2.07, "Si2–Br3": 2.6}, "bader_charge_e": -0.42, "bader_charges_e": {"Cl1": -0.73, "Si2": 0.8, "Br3": -0.5}, "work_function_eV": {"clean": 4.94, "with_it": 4.89}, "d_band_centre_of_the_bonded_atoms_when_clean_eV": 0.62, "largest_move_of_a_slab_atom_Å": 0.24, "wavenumbers_cm-1": "48i 50 62 79 100 146 216 222 541", "structure_Å": "Cl1 0.00 0.00 2.91; Si2 0.47 -0.88 1.09; Br3 1.54 -3.11 1.87; Ta(s) 1.35 -0.42 -1.23; Si(s) -1.31 -1.58 -0.30; Ta(s) 2.67 -3.31 -0.73; Si(s) 0.34 -4.61 -0.17"}}, "run_times": ["a search for a fragment's poses with the learned potential PET-MAD (90 atoms): 664 s on 16 vCPUs (AMD EPYC).", "a search for a step's saddles with the learned potential PET-MAD (90 atoms): 1,062 s on 16 vCPUs (AMD EPYC).", "rev-vdW-DF2 search for a saddle and its ends in our DFT code, with the learned potential PET-MAD choosing the steps, 2 runs (90 atoms): 714 to 945 s each on 16 vCPUs (AMD EPYC).", "rev-vdW-DF2 relaxation of a slab in our DFT code (87 atoms): 36 s on 16 vCPUs (AMD EPYC).", "rev-vdW-DF2 single point on a slab in our DFT code, with a search for lower electronic states, 3 runs (87 to 90 atoms): 24 to 347 s each on 16 vCPUs (AMD EPYC).", "r²SCAN+rVV10 single point on a slab in our DFT code, with a search for lower electronic states, 2 runs (87 to 90 atoms): 135 to 300 s each on 16 vCPUs (AMD EPYC).", "optB88-vdW single point on a slab in our DFT code, with a search for lower electronic states, 2 runs (87 to 90 atoms): 43 to 106 s each on 16 vCPUs (AMD EPYC).", "RPBE single point on a slab in our DFT code, with a search for lower electronic states, 2 runs (87 to 90 atoms): 48 to 71 s each on 16 vCPUs (AMD EPYC).", "searches for saddles and their ends with a learned potential, and not DFT (90 atoms): 13 s on one shared H100.", "rev-vdW-DF2 force constants of an adsorbate by finite differences in our DFT code (90 atoms): 498 s on 16 vCPUs (AMD EPYC)."]}